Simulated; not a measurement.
{"formula": "Sr3In7Ga4", "space_group": "C2/m", "property": "plasma frequency and Fermi velocity", "method": {"name": "r²SCAN", "program": "The DFT code and BoltzTraP2 26.3.1", "known_error": "In our tests on 28 metals, its plasma frequencies missed the measured ones by 13% in the median and were mostly too high, most of all in the magnets Fe and FeSn, at 1.7 and 2.6 times the measured."}, "notes": ["BoltzTraP2 interpolated the bands from 3345 irreducible k-points. The sums over the Fermi surface are at 300 K, without spin–orbit coupling. The plasma frequency is Drude's, unscreened. All electrons are taken to have one mean free path λ, which isn't calculated. Correlations that make electrons heavier are left out."], "structure": {"cell": {"a": 17.589, "b": 4.631, "c": 10.807, "beta": 125.2}, "sites": [["Sr", "2a", 0, 0, 0], ["Sr", "4i", 0.3155, 0, 0.3097], ["In", "2c", 0, 0, 0.5], ["In", "4i", 0.1631, 0, 0.4321], ["In", "4i", 0.325, 0, 0.9609], ["In", "4i", 0.4986, 0, 0.7134], ["Ga", "4i", 0.1373, 0, 0.8624], ["Ga", "4i", 0.3454, 0, 0.7266]], "relaxed_in": "r²SCAN", "starting_structure": "a calculated one from the Alexandria database"}, "values": {"plasma_frequency_eV": 4.07, "rms_fermi_velocity_1e5_m_per_s": 6.98, "resistivity_times_mean_free_path_1e-16_ohm_m2": 22.5, "lowest_plasma_frequency_eV": 3.41, "highest_plasma_frequency_eV": 4.46, "resistivity_times_mean_free_path_along_best_axis_1e-16_ohm_m2": 18.7, "resistivity_times_mean_free_path_along_worst_axis_1e-16_ohm_m2": 29.7}, "ground_state": {"method": "r²SCAN", "program": "dft", "energy_above_hull_meV_per_atom": 44, "magnetic_order": "none"}, "notes_on_the_results": {"notes": ["The plasma frequency is 4.46 eV along b, 4.26 at 5° from the normal to the bc plane and 3.41 at 5° from c, with a root mean square of 4.07. On their own k-mesh, these sums have 0.33 states per eV and atom at the Fermi level.", "The resistivity times λ is 18.7 × 10⁻¹⁶ Ω m² along b, 21.8 at 9° from the normal to the bc plane and 29.7 at 9° from c, with a harmonic mean of 22.5."]}, "run_times": {"this_property": ["r²SCAN single point with band energies, 10 runs (14 atoms, 135 k-points): from 18 s (bands at 69 k-points) to 2.1 min (bands at 1,672 k-points) on 16 vCPUs (AMD EPYC), summing to 9.7 min.", "BoltzTraP2, band interpolation and Boltzmann transport, 4 runs (14 atoms, 6 bands): from 3 s (69 irreducible k-points) to 11 s (1,231 irreducible k-points) on 4 vCPUs (AMD EPYC), summing to 25 s.", "BoltzTraP2, band interpolation and Boltzmann transport (14 atoms, 6 bands, 3,345 irreducible k-points): 45 s on 32 vCPUs (AMD EPYC).", "Together these used 3.0 vCPU-hours."]}}